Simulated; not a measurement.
{"formula": "Rb3ZnH5", "space_group": "I4/mcm", "property": "relaxed structure and formation energy", "method": {"name": "r²SCAN", "program": "dft", "known_error": "On compounds other than oxides and halides in our tests, it missed measured formation enthalpies by 0.06 eV per atom and volumes by 1.6% on average. Its competing phases and elements may have used one too. Put on one zero, their energies agreed within 0.13 meV per atom in nine of ten, but about one magnetic run in fifty ended in another state."}, "notes": ["A learned potential took the relaxation's first steps, and DFT finished it. No distortion of lower symmetry was looked for, except any that an order of spins or orbitals brings, so the crystal may be unstable against one.", "The hull is built from a list of measured and predicted phases of these elements, in the same method. Most of those were relaxed by a learned potential and then loosely by DFT, which in a few left the potential's cell as it was.", "The formation energy leaves out zero-point energy, which matters with so much hydrogen.", "A label such as Rb1 counts that element's sites, in the structure's order.", "The formation energy is relative to bcc Rb, hcp Zn and H₂ molecules.", "Our list of phases has no other structure of this formula, so none was compared.", "The gap in r²SCAN is typically 20 to 30% too narrow, by our tests."], "values": {"formation_energy_eV_per_atom": -0.31, "energy_above_hull_meV_per_atom": 0, "cohesive_energy_eV_per_atom": 2.02, "band_gap_eV": 3.73, "gap_is_direct": false, "least_direct_gap_eV": 3.79, "density_g_per_cm3": 3.05, "volume_Å3_per_atom": 19.8, "magnetic_order": "none", "dimensions_of_bonding": 3, "is_polar": false, "nearest_neighbours_Å": {"Zn–H": 1.65, "Rb–H": 2.88}, "neighbours": {"Rb1": "10 H (2 at 2.90 and 8 at 3.27 Å)", "Rb2": "8 H (2 at 2.88, 2 at 2.95 and 4 at 3.07 Å)", "Zn": "4 H at 1.65 Å [ZnH₄ tetrahedron]", "H1": "6 Rb (4 at 2.88 and 2 at 2.90 Å)", "H2": "1 Zn at 1.65 Å and 5 Rb (1 at 2.95, 2 at 3.07 and 2 at 3.27 Å)"}, "shortest_distances_of_other_pairs_Å": {"Rb–Zn": 3.51, "Rb–Rb": 3.96}, "lowest_mixture_of_other_formulas": [{"formula": "Rb2ZnH4", "space_group": "Pnma", "share_of_atoms": 0.778, "formation_energy_eV_per_atom": -0.325, "structure_is_from": "the Materials Project"}, {"formula": "RbH", "space_group": "Fm-3m", "share_of_atoms": 0.222, "formation_energy_eV_per_atom": -0.257, "structure_is_from": "the Materials Project"}], "energy_above_that_mixture_meV_per_atom": 0}, "structure": {"cell": {"a": 7.833, "c": 11.616}, "sites": [["Rb", "4a", 0, 0, 0.25], ["Rb", "8h", 0.1787, 0.6787, 0], ["Zn", "4b", 0, 0.5, 0.25], ["H", "4c", 0, 0, 0], ["H", "16l", 0.1201, 0.6201, 0.334]], "relaxed_in": "r²SCAN", "before_relaxation": {"source": "a calculated one from the Materials Project", "space_group": "I4/mcm", "cell": {"a": 7.845, "c": 11.61}, "sites": [["Rb", "4a", 0, 0, 0.25], ["Rb", "8h", 0.1798, 0.6798, 0], ["Zn", "4b", 0, 0.5, 0.25], ["H", "4c", 0, 0, 0], ["H", "16l", 0.12, 0.62, 0.3341]]}}, "notes_on_the_results": {"notes": ["The relaxed crystal is itself among the listed phases, one from the Materials Project, and the Materials Project or the COD lists a sample in its space group.", "No moments survive from a start with parallel spins.", "The band gap is indirect, from Γ to a point near k = (0.22, 0, 0). At their nearest, the two edges' k-points lie 0.18 Å⁻¹ apart. The least direct gap lies at a point near k = (0.06, 0.06, 0). Here k is in the reciprocal axes of the conventional cell."]}, "run_times": {"relaxation_and_ground_state": ["r²SCAN single point, 2 runs (18 atoms): 10 s (3×3×3 k-mesh, spin-polarised) and 11 s (5×5×5 k-mesh) on 4 vCPUs (AMD EPYC).", "r²SCAN relaxation (18 atoms, 3×3×3 k-mesh, 6 steps): 11 s on 4 vCPUs (Intel Xeon).", "r²SCAN single point with band energies, 3 runs (18 atoms, 3×3×3 k-mesh): from 7 s (bands at 12 k-points) to 11 s (bands at 29 k-points) on 4 vCPUs (AMD EPYC), summing to 28 s.", "Together these used 4.0 vCPU-minutes."]}}